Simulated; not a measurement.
{"formula": "BaPt2GaSi", "space_group": "P4/nmm", "property": "optical response and colour of a metal", "method": {"name": "r²SCAN", "program": "dft", "known_error": "In our tests on 21 metals, its reflectance near 633 nm missed the measured one by 4 percentage points in the median, but by 19 to 28 in copper, TiN and AuAl₂, and in an earlier test by 38 in VN."}, "notes": ["The spectrum is that of independent particles, without local fields or spin–orbit coupling. The free electrons' damping isn't calculated, but taken as 0.1 eV. The transitions between bands are smeared by 0.1 eV, and their lifetimes, which would smooth peaks and dips, are left out.", "A reflectance is a flat surface's at normal incidence, and the colour is that of its mirror reflection in daylight. They and ε are means over polarisations. The film is free-standing and has that mean ε, and the sunlight is AM1.5G. The sphere is far smaller than the wavelength, and a value for a range is a mean over photon energy. The dip is the lowest clear local minimum from 390 to 750 nm, and its place is only rough.", "The lowest plasmon is taken as the first energy at which ε₁ rises through zero with an ε₂ under 2, or under 5 if that zero is sharp. The strongest peak of energy loss can lie far higher. Over 8 eV ε₁ often grazes zero, so the plasmon can be many eV wide, and another zero could have counted. Its energy hasn't been tested against measurement."], "values": {"unscreened_plasma_energy_of_free_electrons_eV": 4.36, "least_unscreened_plasma_energy_over_polarisations_eV": 2.95, "polarisation_of_plasmon_and_onset": "across c", "lowest_plasmon_eV": 12.54, "interband_onset_eV": null, "reflectance_percent": {"450 nm": 52, "550 nm": 57, "633 nm": 55, "650 nm": 56}, "permittivity_at_633_nm": {"ε1": -4.4, "ε2": 12}, "dip_in_reflectance": {"wavelength_nm": 410, "reflectance_percent": 31}, "interband_ε2": {"0.5 eV": 76, "0.75 eV": 48, "1 eV": 36, "1.25 eV": 27, "1.5 eV": 17, "2 eV": 12, "3 eV": 5.7, "5 eV": 6.2}, "plasmonic_quality_−ε1/ε2_at_633_nm": 0.37, "colour_CIELAB": {"L*": 80, "a*": -7, "b*": 6, "C*": 9}, "sunlight_absorbed_by_an_opaque_piece_percent": 37, "daylight_through_a_10_nm_film_percent": 33, "width_of_hyperbolic_range_eV": 0.0, "absorption_of_a_small_sphere_in_water_um2_per_um3": {"400 to 700 nm": 28, "700 to 1350 nm": 6.0}, "mean_interband_ε2_from_800_to_2500_nm": 39}, "structure": {"origin_choice": 2, "cell": {"a": 4.439, "c": 10.283}, "sites": [["Ba", "2c", 0.25, 0.25, 0.2507], ["Pt", "2a", 0.75, 0.25, 0], ["Pt", "2c", 0.25, 0.25, 0.6376], ["Ga", "2b", 0.75, 0.25, 0.5], ["Si", "2c", 0.25, 0.25, 0.8872]], "relaxed_in": "r²SCAN", "starting_structure": "a calculated one from the Open Quantum Materials Database"}, "ground_state": {"method": "r²SCAN", "program": "dft", "energy_above_hull_meV_per_atom": 100, "magnetic_order": "none"}, "notes_on_the_results": {"notes": ["The free electrons' plasma energy is 4.36 eV (4.9 across c and 2.9 along c). The plasmon is given for light polarised across c, where the crystal conducts best. That polarisation's ε₁ first rises through zero at 2.01 eV, but with an ε₂ of 13 that is too damped to count as a plasmon. The lowest zero that is sharp, or has little loss, is the plasmon at 12.54 eV. By axis, the lowest plasmons are: none under 8 eV (a zero at 2.01 eV is too damped) across c and 2.88 eV (a zero at 0.91 eV is too damped) along c.", "Up to 8 eV, the mean ε₂ of the transitions between bands has a local peak of 8.7 at 3.4 eV. For light polarised across c, the ε₂ of the transitions between bands is already over 1 at 0.3 eV, the lowest energy that is looked at, so no onset is given. A clear window, in which it stays under 1 just above the plasmon, is looked for only where the plasmon lies under 5 eV.", "At 633 nm, by axis, ε is −0.77 + 12i across c and −12 + 11i along c. Depending on the polarisation, it reflects 47% across c and 71% along c, a contrast of 24 points.", "Between 0.5 and 5 eV, a small sphere of it in water absorbs with its most prominent peak at 2.76 eV, where its cross-section for each volume is 53 μm² per μm³ and ε is −2.2 + 3.0i for the polarisation that absorbs most. The sphere's plasmon needs ε₁ near −3.5 and a small ε₂.", "From 3.45 eV to 4.40 eV, ε₁ is negative for one polarisation and positive for another, and that is the widest of several such stretches. But to count as hyperbolic it has to be larger in size than ε₂ in both, and no such range is 0.05 eV wide. Within that stretch it comes nearest at 3.68 eV, where ε is −1.6 + 7.4i across c and 1.1 + 4.9i along c."]}, "run_times": {"this_property": ["r²SCAN single point with independent-particle optics (10 atoms, 294 k-points, 147-point k-mesh for the optics, 157 bands, k·p interpolation between the k-points): 96 s on 4 vCPUs (AMD EPYC)."]}}